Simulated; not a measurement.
{"series": "Ga in place of Si at the dislocations of Si", "what_changes": "the dislocation", "about": "These values are gathered from the members' own records, and the series may have further members that aren't given here. A pair of members is compared in the methods that have both. The methods disagree on it if two put it in opposite orders, each by more than any stated margin, and it's otherwise too close to tell if one is within that margin. Signs are counted likewise. A percentage is null where the mean size is within the margin. Agreement between methods doesn't show that they're right.", "quantities": [{"quantity": "the binding energy at the best place found, with the Fermi level at mid-gap unless a note says otherwise, in eV (positive for attraction)", "methods_and_checks": ["Plane-wave PAW DFT, on periodic arrays of dislocations 1 to 4 nm apart. r²SCAN relaxed the structures, and the other methods are single points. This kind of calculation missed its small check against measurements. In Si, r²SCAN binds neutral O 44% and neutral B 90% more strongly than measured, and neutral Au 53% more weakly, though measurements average over sites. A weaker check of sites, mostly against images of nitride alloys, passed with 9 of 10: in eight cases in GaN, AlN and diamond (four from one experiment) r²SCAN puts the solute on the observed side of the core, as its size alone would, and in GaN it picks the dislocation that gathers more Al, but not the one that gathers more Mg. Binding energies in other hosts, and the charge levels, are unchecked."], "members": [{"member": "30° Shockley partial", "note": "Its charge is −1 at the core and −1 in the perfect crystal.", "r²SCAN": 0.24, "HSE06": 0.27, "dielectric-dependent r²SCAN hybrid": 0.25}, {"member": "90° Shockley partial (double period)", "note": "Its charge is −1 at the core and −1 in the perfect crystal.", "r²SCAN": 0.37, "HSE06": 0.41, "dielectric-dependent r²SCAN hybrid": 0.39}, {"member": "90° Shockley partial (single period)", "note": "Its charge is −1 at the core and −1 in the perfect crystal.", "r²SCAN": 0.35, "HSE06": 0.39, "dielectric-dependent r²SCAN hybrid": 0.37}, {"member": "Frank partial of interstitial type", "note": "Its charge is −1 at the core and −1 in the perfect crystal.", "r²SCAN": 0.48, "HSE06": 0.53, "dielectric-dependent r²SCAN hybrid": 0.5}, {"member": "Frank partial of vacancy type", "note": "Its charge is −1 at the core and −1 in the perfect crystal.", "r²SCAN": 0.48, "HSE06": 0.53, "dielectric-dependent r²SCAN hybrid": 0.5}, {"member": "perfect 60° dislocation (glide set)", "note": "Its charge is −1 at the core and −1 in the perfect crystal. In r²SCAN the clean cell would itself take up charge at that Fermi level, so the neutral line isn't the true reference there.", "r²SCAN": 0.61, "HSE06": 0.66, "dielectric-dependent r²SCAN hybrid": 0.63}, {"member": "Lomer edge dislocation", "note": "Its charge is −1 at the core and −1 in the perfect crystal. Its record lists doubts.", "r²SCAN": 0.76, "HSE06": 0.84, "dielectric-dependent r²SCAN hybrid": 0.79}, {"member": "perfect screw dislocation (glide set)", "note": "Its charge is −1 at the core and −1 in the perfect crystal.", "r²SCAN": 0.24, "HSE06": 0.27, "dielectric-dependent r²SCAN hybrid": 0.25}], "agreement": {"margin": 0.03, "all methods": {"on_each_member's_sign": {"agree": 8, "disagree": 0}, "on_each_pair's_order": {"agree": 25, "disagree": 0, "too_close_to_tell": 3}}, "HSE06 against r²SCAN": {"on_each_member's_sign": {"agree": 8, "disagree": 0}, "on_each_pair's_order": {"agree": 25, "disagree": 0, "too_close_to_tell": 3}, "mean_difference": 0.0463, "mean_absolute_difference_as_percent_of_the_mean_size": 10.5, "mean_absolute_difference_in_changes_between_members_as_percent_of_their_mean_size": 8.2}, "dielectric-dependent r²SCAN hybrid against r²SCAN": {"on_each_member's_sign": {"agree": 8, "disagree": 0}, "on_each_pair's_order": {"agree": 25, "disagree": 0, "too_close_to_tell": 3}, "mean_difference": 0.0188, "mean_absolute_difference_as_percent_of_the_mean_size": 4.2, "mean_absolute_difference_in_changes_between_members_as_percent_of_their_mean_size": 3.2}}}]}